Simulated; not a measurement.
{"formula": "ZrMoSi", "space_group": "I4/mmm", "property": "optical response and colour of a metal", "method": {"name": "r²SCAN", "program": "dft", "known_error": "In our tests on 21 metals, its reflectance near 633 nm missed the measured one by 4 percentage points in the median, but by 19 to 28 in copper, TiN and AuAl₂, and in an earlier test by 38 in VN."}, "notes": ["The spectrum is that of independent particles, without local fields or spin–orbit coupling. The free electrons' damping isn't calculated, but taken as 0.1 eV. The transitions between bands are smeared by 0.1 eV, and their lifetimes, which would smooth peaks and dips, are left out.", "A reflectance is a flat surface's at normal incidence, and the colour is that of its mirror reflection in daylight. They and ε are means over polarisations. The film is free-standing and has that mean ε, and the sunlight is AM1.5G. The sphere is far smaller than the wavelength, and a value for a range is a mean over photon energy.", "The lowest plasmon is taken as the first energy at which ε₁ rises through zero with an ε₂ under 2, or under 5 if that zero is sharp. The strongest peak of energy loss can lie far higher. Over 8 eV ε₁ often grazes zero, so the plasmon can be many eV wide, and another zero could have counted. Its energy hasn't been tested against measurement."], "caution": "The crystal's structure or ground state is in some doubt; see the notes after the results.", "structure": {"cell": {"a": 3.785, "c": 14.375}, "sites": [["Zr", "4e", 0, 0, 0.1741], ["Mo", "4c", 0, 0.5, 0], ["Si", "4e", 0, 0, 0.3692]], "relaxed_in": "r²SCAN", "starting_structure": "a calculated one from the Alexandria database"}, "values": {"unscreened_plasma_energy_of_free_electrons_eV": 4.45, "polarisation_of_plasmon_and_onset": "none, as they are those of the mean ε", "lowest_plasmon_eV": 18.53, "interband_onset_eV": null, "reflectance_percent": {"450 nm": 52, "550 nm": 59, "633 nm": 59, "650 nm": 60}, "permittivity_at_633_nm": {"ε1": -1.8, "ε2": 26}, "interband_ε2": {"0.5 eV": 50, "0.75 eV": 42, "1 eV": 36, "1.25 eV": 34, "1.5 eV": 32, "2 eV": 25, "3 eV": 17, "5 eV": 8.2}, "plasmonic_quality_−ε1/ε2_at_633_nm": 0.07, "colour_CIELAB": {"L*": 81, "a*": -2, "b*": 6, "C*": 6}, "sunlight_absorbed_by_an_opaque_piece_percent": 40, "daylight_through_a_10_nm_film_percent": 18, "width_of_hyperbolic_range_eV": 0.0, "absorption_of_a_small_sphere_in_water_um2_per_um3": {"400 to 700 nm": 13, "700 to 1350 nm": 4.1}, "mean_interband_ε2_from_800_to_2500_nm": 37}, "ground_state": {"method": "r²SCAN", "program": "dft", "energy_above_hull_meV_per_atom": 86, "magnetic_order": "none"}, "notes_on_the_results": {"notes": ["The free electrons' plasma energy is 4.45 eV (4.4 across c and 4.5 along c). The mean ε₁ first rises through zero at 1.00 eV, but with an ε₂ of 38 that is too damped to count as a plasmon. The lowest zero that is sharp, or has little loss, is the plasmon at 18.53 eV.", "Up to 8 eV, the mean ε₂ of the transitions between bands has a local peak of 11 at 6.8 eV. It is already over 1 at 0.3 eV, the lowest energy that is looked at, so no onset is given. A clear window, in which it stays under 1 just above the plasmon, is looked for only where the plasmon lies under 5 eV.", "The absorption of a small sphere of it in water has no strong, clear peak between 0.5 and 5 eV, but rises to 65 μm² per μm³ by 5 eV. The sphere's plasmon needs ε₁ near −3.5 and a small ε₂.", "From 2.57 eV to 3.11 eV, ε₁ is negative for one polarisation and positive for another, and that is the widest of several such stretches. But to count as hyperbolic it has to be larger in size than ε₂ in both, and no such range is 0.05 eV wide. Within that stretch it comes nearest at 2.73 eV, where ε is −2.0 + 18i across c and 1.9 + 16i along c.", "The remaining notes are on the crystal's structure and ground state.", "The crystal's relaxation began in space group Immm with 6 atoms in the primitive cell, and ended within 0.03 Å of the higher symmetry of space group I4/mmm.", "The crystal lies 86 meV per atom above another structure of this formula, one from the Materials Project in space group Pnma."]}, "run_times": {"this_property": ["r²SCAN single point with independent-particle optics (6 atoms, 576 k-points, 84 bands, k·p interpolation between the k-points): 53 s on 4 vCPUs (AMD EPYC)."]}}